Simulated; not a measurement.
{"formula": "CaEuCl4", "space_group": "Cmmm", "property": "relaxed structure and formation energy", "method": {"name": "r²SCAN+rVV10", "program": "dft"}, "notes": ["A learned potential took the relaxation's first steps, and DFT finished it. No distortion of lower symmetry was looked for, except any that an order of spins or orbitals brings, so the crystal may be unstable against one.", "The hull is built from a list of measured and predicted phases of these elements, in the same method. Most of those were relaxed by a learned potential and then loosely by DFT, which in a few left the potential's cell as it was.", "A label such as Cl1 counts that element's sites, in the structure's order.", "Our list of phases has no other structure of this formula, so none was compared.", "r²SCAN can make the volume of a compound of divalent Eu 5% too small.", "r²SCAN+rVV10 can choose the wrong magnetic order, or give one to a crystal that really has none."], "caution": "Some of these results are doubtful; see the notes after them.", "values": {"formation_energy_eV_per_atom": -2.765, "energy_above_hull_meV_per_atom": 58, "cohesive_energy_eV_per_atom": 4.41, "band_gap_eV": 1.34, "gap_is_direct": true, "least_direct_gap_eV": 1.34, "density_g_per_cm3": 3.08, "volume_Å3_per_atom": 30.02, "magnetic_order": "ferromagnetic", "kind_of_order_is_decided_in_this_method": false, "net_moment_μB_per_formula_unit": 7.0, "dimensions_of_bonding": 3, "is_polar": false, "nearest_neighbours_Å": {"Ca–Cl": 2.72, "Eu–Cl": 2.84}, "neighbours": {"Ca": "6 Cl (2 at 2.72 and 4 at 2.75 Å) [CaCl₆ octahedron, angles 79 to 101°]", "Eu": "6 Cl (4 at 2.84 and 2 at 2.85 Å) [EuCl₆ octahedron, angles 83 to 97°]", "Cl1": "1 Ca at 2.72 Å and 2 Eu at 2.84 Å", "Cl2": "2 Ca at 2.75 Å and 1 Eu at 2.85 Å"}, "lowest_mixture_of_other_formulas": [{"formula": "EuCl2", "space_group": "Pnma", "share_of_atoms": 0.5, "formation_energy_eV_per_atom": -2.838, "structure_is_from": "the Materials Project"}, {"formula": "CaCl2", "space_group": "Pbca", "share_of_atoms": 0.5, "formation_energy_eV_per_atom": -2.808, "structure_is_by_analogy": true}], "energy_above_that_mixture_meV_per_atom": 58}, "structure": {"cell": {"a": 9.203, "b": 9.205, "c": 4.252}, "sites": [["Ca", "2a", 0, 0, 0], ["Eu", "2c", 0.5, 0, 0.5], ["Cl", "4g", 0.2951, 0, 0], ["Cl", "4j", 0, 0.1901, 0.5]], "relaxed_in": "r²SCAN+rVV10", "before_relaxation": {"source": "a calculated one from the Open Quantum Materials Database", "space_group": "Cmmm", "cell": {"a": 9.165, "b": 9.182, "c": 4.246}, "sites": [["Ca", "2a", 0, 0, 0], ["Eu", "2c", 0.5, 0, 0.5], ["Cl", "4g", 0.2987, 0, 0], ["Cl", "4j", 0, 0.1926, 0.5]]}}, "notes_on_the_results": {"notes": ["Through its 6 Cl, Ca shares edges with 2 Ca, and corners with 8 Eu. Through its 6 Cl, Eu shares edges with 2 Eu, and corners with 8 Ca.", "The formation energy is relative to fcc Ca, distorted bcc Eu (antiferromagnetic in r²SCAN+rVV10) and Cl₂ molecules.", "The CaCl₂ in the mixture lies 10 meV per atom below a measured form, which is in space group Pnnm (COD 1011280).", "The relaxed crystal is itself among the listed phases, one from OQMD.", "The magnetic order is undecided, since the lowest states are too close to rank with confidence.", "The gap depends on the order: in r²SCAN+rVV10 and on the same k-points, another state, with opposed spins and no net moment, has a gap that is 0.08 eV wider.", "The band gap is direct, at Γ. Both edges of the gap belong to the majority spin. r²SCAN puts europium's filled 4f states too high, so the real gap may be much wider than r²SCAN's."], "on_the_method": {"known_error": "On compounds with a large volume per atom in our tests, it missed measured formation enthalpies by 0.06 eV per atom and volumes by 1.7% on average. Its competing phases and elements may have used any of our builds. Put on one zero, their energies agreed within 0.13 meV per atom in nine of ten, but about one magnetic run in fifty ended in another state."}}, "run_times": {"relaxation_and_ground_state": ["The learned potential PET-OMat, first guess at the structure, which DFT may not use (6 atoms): 7 s on 4 vCPUs (Intel Xeon).", "r²SCAN+rVV10 single point, 13 runs (spin-polarised): from 8 s (6 atoms, 45 k-points, light settings) to 24 s (6 atoms, 256 k-points) on 4 vCPUs (Intel Xeon), summing to 2.7 min.", "r²SCAN+rVV10 single point, 3 runs (spin-polarised): from 6 s (12 atoms, 128 k-points) to 24 s (24 atoms, 64 k-points) on 16 vCPUs, summing to 40 s.", "r²SCAN+rVV10 relaxation (6 atoms, 48 k-points, spin-polarised, 4 steps): 13 s on 4 vCPUs (Intel Xeon).", "r²SCAN+rVV10 single point with band energies, 2 runs (6 atoms, 256 k-points, spin-polarised): 8 s (bands at 24 k-points) and 12 s (bands at 85 k-points) on 16 vCPUs (Intel Xeon).", "Together these used 28 vCPU-minutes."]}}